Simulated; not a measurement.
{"formula": "Th7Rh3", "space_group": "P6_3mc", "property": "magnetic order and moments", "units": {"net spin moment": "μB per formula unit"}, "notes": ["The measured volume is a single paper's, mostly at room temperature, and other papers' can differ from it by 1 or 2%.", "A ground state's magnetic order is among collinear orders.", "A ground state's net spin moment is of the spins alone.", "A hybrid's magnetic order is among a few collinear orders from r²SCAN's search.", "The starting structure is a measured one from the Crystallography Open Database, with 20 atoms in the primitive cell.", "Each ground state has the lowest of a few collinear magnetic orders, which needn't be the real crystal's.", "A method without structure_from relaxed the crystal itself. Its time sums all of its runs on this crystal, with any search of magnetic orders. A method with structure_from starts from that ground state, whose runs its time leaves out, and so does one with relaxed_again_from, which then relaxes the crystal by its own method. Runs on elements and free atoms, which many crystals share, are mostly left out too. Machines differ, so like runs' times can differ severalfold. K-points are counted before symmetry."], "calculated": {"the local density approximation": [{"method": "LDA", "program": "our DFT code", "values": {"magnetic order": "none", "net spin moment": 0.0}, "volume_above_measured_percent": -6.7, "vCPU_hours": 1.6, "longest_run": "Our DFT code, LDA single point (20 atoms, 96 k-points, spin-polarised, light settings): 2.1 min on 4 vCPUs (AMD EPYC)"}], "GGAs": [{"method": "AM05", "program": "VASP 6.6.1", "values": {"magnetic order": "none", "net spin moment": 0.0}, "volume_above_measured_percent": -4.4}, {"method": "BLYP", "program": "our DFT code", "values": {"magnetic order": "none", "net spin moment": 0.0}, "volume_above_measured_percent": 6.9, "vCPU_hours": 1.8, "longest_run": "Our DFT code, BLYP single point (20 atoms, 36 k-points, spin-polarised): 87 s on 4 vCPUs (AMD EPYC)"}, {"method": "PBE", "program": "VASP 6.6.1", "values": {"magnetic order": "none", "net spin moment": 0.0}, "volume_above_measured_percent": 0.6}, {"method": "PBE", "program": "our DFT code", "values": {"magnetic order": "none", "net spin moment": 0.0}, "volume_above_measured_percent": 0.1, "vCPU_hours": 1.8, "longest_run": "Our DFT code, PBE single point (20 atoms, 96 k-points, spin-polarised, light settings): 2.1 min on 4 vCPUs (AMD EPYC)"}, {"method": "PBEsol", "program": "our DFT code", "values": {"magnetic order": "none", "net spin moment": 0.0}, "volume_above_measured_percent": -4.6, "vCPU_hours": 1.8, "longest_run": "Our DFT code, PBEsol single point (20 atoms, 96 k-points, spin-polarised, light settings): 2.1 min on 4 vCPUs (AMD EPYC)"}, {"method": "PBEsol", "program": "VASP 6.6.1", "values": {"magnetic order": "none", "net spin moment": 0.0}, "volume_above_measured_percent": -4.1}, {"method": "revPBE", "program": "our DFT code", "values": {"magnetic order": "none", "net spin moment": 0.0}, "volume_above_measured_percent": 1.7, "vCPU_hours": 2.0, "longest_run": "Our DFT code, revPBE single point with band energies (20 atoms, 96 k-points, bands at 72 k-points): 2.5 min on 16 vCPUs (Intel Xeon)"}, {"method": "RPBE", "program": "our DFT code", "values": {"magnetic order": "none", "net spin moment": 0.0}, "volume_above_measured_percent": 2.4, "vCPU_hours": 2.0, "longest_run": "Our DFT code, RPBE single point with band energies (20 atoms, 96 k-points, bands at 72 k-points): 1.9 min on 16 vCPUs (Intel Xeon)"}], "GGAs with dispersion forces": [{"method": "BEEF-vdW", "program": "VASP 6.6.1", "values": {"magnetic order": "none", "net spin moment": 0.0}, "volume_above_measured_percent": 1.6}, {"method": "optB86b-vdW", "program": "VASP 6.6.1", "values": {"magnetic order": "none", "net spin moment": 0.0}, "volume_above_measured_percent": -1.9}, {"method": "optB88-vdW", "program": "VASP 6.6.1", "values": {"magnetic order": "none", "net spin moment": 0.0}, "volume_above_measured_percent": 0.5}, {"method": "rev-vdW-DF2", "program": "VASP 6.6.1", "values": {"magnetic order": "none", "net spin moment": 0.0}, "volume_above_measured_percent": -1.6}, {"method": "rVV10", "program": "VASP 6.6.1", "values": {"magnetic order": "none", "net spin moment": 0.0}, "volume_above_measured_percent": 4.3}, {"method": "vdW-DF-cx", "program": "VASP 6.6.1", "values": {"magnetic order": "none", "net spin moment": 0.0}, "volume_above_measured_percent": -3.6}, {"method": "vdW-DF2", "program": "VASP 6.6.1", "values": {"magnetic order": "none", "net spin moment": 0.0}, "volume_above_measured_percent": 10.9}, {"method": "vdW-DF3-opt2", "program": "VASP 6.6.1", "values": {"magnetic order": "none", "net spin moment": 0.0}, "volume_above_measured_percent": -2.0}], "meta-GGAs": [{"method": "LAK", "program": "VASP 6.6.1", "qualified_as": {"magnetic order": "undecided"}, "values": {"magnetic order": "ferromagnetic", "net spin moment": 1.04}, "volume_above_measured_percent": 5.9}, {"method": "MS2", "program": "VASP 6.6.1", "values": {"magnetic order": "none", "net spin moment": 0.0}, "volume_above_measured_percent": -4.5}, {"method": "OFR2", "program": "VASP 6.6.1", "values": {"magnetic order": "none", "net spin moment": 0.0}, "volume_above_measured_percent": -3.2}, {"method": "revTPSS", "program": "VASP 6.6.1", "values": {"magnetic order": "none", "net spin moment": 0.0}, "volume_above_measured_percent": -3.0}, {"method": "r²SCAN", "program": "our DFT code", "values": {"magnetic order": "none", "net spin moment": 0.0}, "volume_above_measured_percent": -0.4, "vCPU_hours": 3.7, "longest_run": "Our DFT code, r²SCAN single point (20 atoms, 36 k-points, spin-polarised): 2.5 min on 4 vCPUs (AMD EPYC)"}, {"method": "r²SCAN", "program": "VASP 6.6.1", "values": {"magnetic order": "none", "net spin moment": 0.0}, "volume_above_measured_percent": -0.2}, {"method": "r²SCAN+D4", "program": "our DFT code", "values": {"magnetic order": "none", "net spin moment": 0.0}, "volume_above_measured_percent": -1.7, "vCPU_hours": 2.8, "longest_run": "Our DFT code, r²SCAN+D4 single point (20 atoms, 36 k-points, spin-polarised): 2.5 min on 4 vCPUs (AMD EPYC)"}, {"method": "r²SCAN+rVV10", "program": "our DFT code", "values": {"magnetic order": "none", "net spin moment": 0.0}, "volume_above_measured_percent": -2.1, "vCPU_hours": 3.3, "longest_run": "Our DFT code, r²SCAN+rVV10 single point (20 atoms, 36 k-points, spin-polarised): 2.5 min on 4 vCPUs (AMD EPYC)"}, {"method": "r²SCAN-L", "program": "VASP 6.6.1", "values": {"magnetic order": "none", "net spin moment": 0.0}, "volume_above_measured_percent": 1.1}, {"method": "SCAN", "program": "VASP 6.6.1", "values": {"magnetic order": "none", "net spin moment": 0.0}, "volume_above_measured_percent": -2.9}], "hybrid functionals": [{"method": "B3LYP", "program": "our DFT code", "values": {"magnetic order": "none", "net spin moment": 0.0}, "volume_above_measured_percent": 5.1, "vCPU_hours": 16, "longest_run": "Our DFT code, B3LYP relaxation (20 atoms, 16 k-points, 7 steps): 24 min on 16 vCPUs (Intel Xeon)"}, {"method": "HSE06", "program": "our DFT code", "values": {"magnetic order": "none", "net spin moment": 0.0}, "volume_above_measured_percent": -0.6, "vCPU_hours": 13, "longest_run": "Our DFT code, HSE06 relaxation (20 atoms, 16 k-points, 7 steps): 12 min on 16 vCPUs (AMD EPYC)"}, {"method": "HSE06", "program": "VASP 6.6.1", "values": {"magnetic order": "none", "net spin moment": 0.0}, "volume_above_measured_percent": -0.5}, {"method": "HSE06+D3", "program": "our DFT code", "values": {"magnetic order": "none", "net spin moment": 0.0}, "volume_above_measured_percent": -6.8, "vCPU_hours": 12, "longest_run": "Our DFT code, HSE06+D3 relaxation (20 atoms, 16 k-points, 8 steps): 17 min on 16 vCPUs (Intel Xeon)"}, {"method": "HSEsol", "program": "our DFT code", "values": {"magnetic order": "none", "net spin moment": 0.0}, "volume_above_measured_percent": -3.5, "vCPU_hours": 16, "longest_run": "Our DFT code, HSEsol single point (20 atoms, 16 k-points, spin-polarised): 15 min on 16 vCPUs (Intel Xeon)"}, {"method": "PBE0", "program": "our DFT code", "values": {"magnetic order": "none", "net spin moment": 0.0}, "volume_above_measured_percent": -0.6, "vCPU_hours": 22, "longest_run": "Our DFT code, PBE0 relaxation (20 atoms, 16 k-points, 10 steps): 33 min on 16 vCPUs (Intel Xeon)"}, {"method": "r²SCAN0", "program": "our DFT code", "values": {"magnetic order": "none", "net spin moment": 0.0}, "volume_above_measured_percent": -0.4, "vCPU_hours": 16, "longest_run": "Our DFT code, r²SCAN0 relaxation (20 atoms, 16 k-points, 8 steps): 19 min on 16 vCPUs (AMD EPYC)"}, {"method": "r²SCANh", "program": "our DFT code", "values": {"magnetic order": "none", "net spin moment": 0.0}, "volume_above_measured_percent": -0.8, "vCPU_hours": 15, "longest_run": "Our DFT code, r²SCANh relaxation (20 atoms, 16 k-points, 8 steps): 21 min on 16 vCPUs (Intel Xeon)"}]}, "without_a_value": [{"methods": ["revPBE+D3 in our DFT code"]}, {"methods": ["r²SCAN+D3 in our DFT code"]}, {"methods": ["r²SCAN in ABINIT"], "why": "Our set-up doesn't run it."}, {"methods": ["PBE+D3 in our DFT code"]}]}